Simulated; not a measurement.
{"formula": "Zr5Si2.25Ir0.75", "space_group": "P6_3/mcm", "property": "random alloy", "of": {"alloy": "Zr5(Si1-xIrx)3", "x": 0.25}, "method": {"name": "r²SCAN on a special quasirandom cell of 64 atoms, at 0 K and without the entropy of mixing", "program": "The DFT code, and icet 4.0 for the arrangement", "known_error": "We have no test on such alloys, and in our tests on eight alloys of two metals, the mixing energy missed the measured or fitted one by 17 meV per atom on average, and by 48 in Cu–Au."}, "structure": {"cell": {"a": 8.003, "c": 5.608}, "sites": [["Zr", "4d", "1/3", "2/3", 0], ["Zr", "6g", 0.2494, 0, 0.25], [{"Si": 0.75, "Ir": 0.25}, "6g", 0.6105, 0, 0.25]], "relaxed_in": "r²SCAN", "starting_structure": "one between the relaxed Zr5Si3 and Zr5Ir3, both begun in the structure of Zr5Si3, which is a measured one from the Crystallography Open Database"}, "values": {"mixing_energy_meV_per_atom": 53.2, "interaction_parameter_eV_per_shared_site": 0.756, "formation_energy_eV_per_atom": -0.801, "density_g_per_cm3": 7.08, "volume_Å3_per_atom": 19.44, "volume_above_vegards_law_percent": 0.7}, "ground_state": {"method": "r²SCAN", "program": "dft", "energy_above_hull_meV_per_atom": 73}, "notes_on_the_results": {"notes": ["Among measured and predicted phases the hull is of Zr3Si2 (P4/mbm), Zr2Si (I4/mcm) and Zr5Ir3 (P6_122), and lies 20 meV per atom below the end members in this structure, from which the mixing energy is taken.", "The mixing energy takes the end members on the cell's own k-points, and would be 53.7 meV per atom with them on their usual meshes. In our tests on small cells of metals, the k-points left errors of up to 4 meV per atom in the mixing energy.", "Neither end member was found to have moments, and the cell was calculated without spin. Another cell, which was started with parallel spins on Ir, gave a mixing energy of 53.2 meV per atom, at x = 0.25.", "The structure is the supercell's average, in Zr5Si3's symmetry, and the atoms lie up to 0.25 Å from its sites. A learned potential took the relaxation's first steps, and DFT finished it.", "The formation energy is relative to ω-Zr (lower in r²SCAN than its usual form), diamond Si and fcc Ir."]}, "run_times": {"this_property": ["r²SCAN single point, 9 runs (16 atoms): from 9 s (175 k-points, light settings) to 72 s (175 k-points, spin-polarised, light settings) on 4 vCPUs, summing to 3.3 min.", "r²SCAN single point, 4 runs: from 18 s (16 atoms, 441 k-points) to 32 s (32 atoms, 100 k-points, spin-polarised, light settings) on 16 vCPUs, summing to 1.7 min.", "r²SCAN relaxation (16 atoms, 175 k-points, 4 steps): 18 s on 4 vCPUs (Intel Xeon 6975P-C).", "r²SCAN single point with band energies (16 atoms, 175 k-points, bands at 96 k-points): 31 s on 4 vCPUs (AMD EPYC).", "The learned potential PET-MAD, first guess at the structure, which DFT may not use (16 atoms): 11 s on 4 vCPUs (AMD EPYC).", "r²SCAN single point, 16 runs (16 atoms): from 24 s (175 k-points, light settings) to 98 s (300 k-points) on 4 vCPUs, summing to 14 min.", "r²SCAN single point, 8 runs: from 9 s (16 atoms, 175 k-points, spin-polarised, light settings) to 4.0 min (64 atoms, 75 k-points) on 16 vCPUs, summing to 11 min.", "r²SCAN relaxation, 8 runs: from 6 s (16 atoms, 80 k-points, spin-polarised, 2 steps) to 16 min (64 atoms, 40 k-points, spin-polarised, 7 steps) on 16 vCPUs, summing to 39 min.", "r²SCAN single point with band energies (16 atoms, 175 k-points, bands at 78 k-points): 27 s on 16 vCPUs (Intel Xeon).", "The learned potential PET-OMat, relaxations of the shaken end members, with the choice of their supercell (64 atoms): 31 s on 4 vCPUs (AMD EPYC).", "icet and the learned potential PET-OMat, search for a special quasirandom structure, and its relaxation to start DFT from (64 atoms): 24 s on 4 vCPUs (Intel Xeon).", "Together these used 15 vCPU-hours.", "Its runs, timed or not, include those on its pure end members."]}}